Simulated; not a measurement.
{"formula": "Mn3Cr3Sn2O16", "space_group": "Cm", "property": "Bader charges", "method": {"name": "r²SCAN+U (U = 1.7 eV on Mn and 1 eV on Cr), with Bader's analysis of the density", "program": "our DFT code", "known_error": "In our tests on over 100 crystals, our DFT code's and VASP's mean charges of an element differed by 0.01 e in the median, and by about 0.3 e at most, in perchlorates, where our DFT code's match a calculation with all the electrons."}, "notes": ["Sites are numbered by element in the order of the structure's list, and are given only where an element's atoms differ by 0.05 e or more.", "A Bader charge is not an oxidation state: in a salt it's usually smaller, and in an alloy it also counts how the atoms share the space.", "Our own script averages the atoms' charges, and gives any maximum of the density on a bond between two like atoms of a non-metal or metalloid to those atoms.", "The values leave out spin–orbit coupling.", "The remaining notes are on the crystal's structure and ground state.", "In our tests on oxides, the gap in r²SCAN with a U missed measured ones by 0.5 eV on average, and was about as often too wide as too narrow.", "r²SCAN+U can choose the wrong magnetic order, or give one to a crystal that really has none."], "caution": "The crystal's structure or ground state is in some doubt; see the notes after the results.", "structure": {"cell": {"a": 9.97, "b": 5.731, "c": 9.358, "beta": 90.04}, "sites": [["Mn", "2a", 0, 0, 0], ["Mn", "4b", 0.0874, 0.2524, 0.4991], ["Cr", "2a", 0.3371, 0, 0.4922], ["Cr", "4b", 0.2513, 0.2499, 0.9949], ["Sn", "2a", 0.5048, 0, 0.7735], ["Sn", "2a", 0.8427, 0, 0.2755], ["O", "2a", 0.0142, 0, 0.3901], ["O", "2a", 0.1659, 0, 0.0985], ["O", "2a", 0.1691, 0, 0.5979], ["O", "2a", 0.3372, 0, 0.898], ["O", "2a", 0.5104, 0, 0.3921], ["O", "2a", 0.6546, 0, 0.6146], ["O", "2a", 0.695, 0, 0.1126], ["O", "2a", 0.8412, 0, 0.8904], ["O", "4b", 0.0919, 0.2437, 0.892], ["O", "4b", 0.2557, 0.2422, 0.3938], ["O", "4b", 0.4121, 0.2774, 0.1145], ["O", "4b", 0.432, 0.2219, 0.6127]], "relaxed_in": "r²SCAN+U (U = 1.7 eV on Mn and 1 eV on Cr)", "starting_structure": "a calculated one from the Alexandria database"}, "values": {"mean_charges_e": {"Mn": 2.0, "Cr": 2.07, "Sn": 2.6, "O": -1.09}, "charges_of_unlike_sites_e": {"O1": -1.15, "O2": -1.06, "O3": -1.03, "O4": -1.13, "O5": -1.05, "O6": -1.06, "O7": -1.07, "O8": -1.08, "O9": -1.13, "O10": -1.12, "O11": -1.08, "O12": -1.08}, "mean_basin_volumes_Å3": {"Mn": 6.7, "Cr": 6.9, "Sn": 10.2, "O": 12.9}}, "ground_state": {"method": "r²SCAN+U", "program": "our DFT code", "energy_above_hull_meV_per_atom": 118, "magnetic_order": "ferromagnetic", "kind_of_order_is_decided_in_this_method": false}, "notes_on_the_results": {"notes": ["The remaining notes are on the crystal's structure and ground state.", "The magnetic order is undecided, since the lowest states are too close to rank with confidence."]}, "run_times": {"this_property": ["Our DFT code, r²SCAN+U single point with Bader charges (24 atoms, 160 k-points, spin-polarised): 91 s on 16 vCPUs (AMD EPYC)."]}}